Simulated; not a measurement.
{"formula": "Sc6Fe2Ir", "space_group": "Immm", "property": "relaxed structure and formation energy", "method": {"name": "r²SCAN", "program": "dft", "known_error": "On magnetic metals in our tests, it missed measured formation enthalpies by 0.08 eV per atom and volumes by 2% on average. Its competing phases and elements may have used any of our builds. Put on one zero, their energies agreed within 0.13 meV per atom in nine of ten, but about one magnetic run in fifty ended in another state."}, "notes": ["A learned potential took the relaxation's first steps, and DFT finished it. No distortion of lower symmetry was looked for, except any that an order of spins or orbitals brings, so the crystal may be unstable against one.", "The values with spin–orbit coupling rest on a further run, with no atom moved and the spins started along c. All the others leave it out.", "The hull is built from a list of measured and predicted phases of these elements, in the same method. Most of those were relaxed by a learned potential and then loosely by DFT, which in a few left the potential's cell as it was.", "In our tests the cohesive energies of 22 transition metals missed by 0.4 eV per atom on average, and a compound carries its elements' errors in proportion.", "The states at the Fermi level are averaged over about 0.1 eV.", "A label such as Sc1 counts that element's sites, in the structure's order.", "The formation energy is relative to hcp Sc (ferromagnetic in r²SCAN, unlike the real metal; the moments lower that metal by about 40 meV per Sc atom), ferromagnetic bcc Fe and fcc Ir.", "Our list of phases has no other structure of this formula, so none was compared.", "r²SCAN puts the magnetic metals Cr, Fe and Co too low in energy beside many of their compounds, so one that has been made can seem unstable, most of all where that element is among its competing phases. In our tests, the formation energies of CoSb, Co₂P, Zr₂Co, HfCo₂, FeGe, FeSi and Cr₃Si lay about 0.1 to 0.2 eV per atom above measured ones, but those of Pt's alloys with Cr or Fe (CrPt₃, FePt, FePt₃ and Fe₃Pt) lay about as far below.", "r²SCAN can give a metal moments that are too large, or that the real one lacks, and can choose the wrong order."], "caution": "Some of these results are doubtful; see the notes after them.", "structure": {"cell": {"a": 8.716, "b": 8.734, "c": 9.147}, "sites": [["Sc", "8l", 0, 0.1752, 0.2089], ["Sc", "8m", 0.324, 0, 0.2594], ["Sc", "8n", 0.3089, 0.2631, 0], ["Fe", "4e", 0.1321, 0, 0], ["Fe", "4g", 0, 0.3788, 0], ["Ir", "2b", 0, 0.5, 0.5], ["Ir", "2c", 0.5, 0.5, 0]], "relaxed_in": "r²SCAN", "before_relaxation": {"source": "a calculated one from the Alexandria database", "space_group": "Immm", "cell": {"a": 8.595, "b": 8.871, "c": 8.922}, "sites": [["Sc", "8l", 0, 0.1791, 0.2057], ["Sc", "8m", 0.3206, 0, 0.2634], ["Sc", "8n", 0.3044, 0.2548, 0], ["Fe", "4e", 0.1321, 0, 0], ["Fe", "4g", 0, 0.3815, 0], ["Ir", "2b", 0, 0.5, 0.5], ["Ir", "2c", 0.5, 0.5, 0]]}}, "values": {"formation_energy_eV_per_atom": -0.267, "energy_above_hull_meV_per_atom": 99, "cohesive_energy_eV_per_atom": 4.78, "band_gap_eV": 0.0, "states_at_fermi_level_per_eV_per_atom": 0.86, "unenhanced_sommerfeld_coefficient_mJ_per_K2_per_mol_of_atoms": 2.04, "density_g_per_cm3": 5.47, "volume_Å3_per_atom": 19.34, "magnetic_order": "antiferromagnetic", "kind_of_order_is_decided_in_this_method": true, "net_moment_μB_per_formula_unit": 0.0, "formation_energy_with_spin_orbit_eV_per_atom": -0.265, "band_gap_with_spin_orbit_eV": 0.0, "states_at_fermi_level_with_spin_orbit_per_eV_per_atom": 0.85, "dimensions_of_bonding": 3, "is_polar": false, "nearest_neighbours_Å": {"Fe–Fe": 2.12, "Sc–Fe": 2.61, "Sc–Ir": 2.66}, "neighbours": {"Sc1": "3 Fe (1 at 2.61 and 2 at 2.71 Å), 9 Sc at 3.06 to 3.39 Å and 1 Ir at 3.07 Å", "Sc2": "1 Ir at 2.83 Å, 3 Fe (2 at 2.88 and 1 at 2.90 Å) and 9 Sc at 3.07 to 3.31 Å", "Sc3": "2 Ir at 2.66 and 2.84 Å, 2 Fe at 2.77 and 2.88 Å and 9 Sc at 3.19 to 3.39 Å", "Fe1": "1 Fe at 2.30 Å, 8 Sc (4 at 2.71, 2 at 2.77 and 2 at 2.90 Å) and 1 Ir at 3.21 Å", "Fe2": "1 Fe at 2.12 Å and 8 Sc (2 at 2.61 and 6 at 2.88 Å)", "Ir1": "8 Sc (4 at 2.83 and 4 at 2.84 Å) and 2 Fe at 3.21 Å", "Ir2": "8 Sc (4 at 2.66 and 4 at 3.07 Å)"}, "lowest_mixture_of_other_formulas": [{"formula": "Sc11Ir4", "space_group": "Fm-3m", "share_of_atoms": 0.417, "formation_energy_eV_per_atom": -0.746, "structure_is_from": "the Materials Project"}, {"formula": "ScFe2", "space_group": "Fd-3m", "share_of_atoms": 0.333, "formation_energy_eV_per_atom": -0.164, "structure_is_from": "the Materials Project"}, {"formula": "Sc", "share_of_atoms": 0.25}], "energy_above_that_mixture_meV_per_atom": 99}, "notes_on_the_results": {"notes": ["In its magnetic order, a distortion strains the crystal by up to 0.6% and shifts atoms by up to 0.03 Å, which is averaged out in the structure that is given."]}, "run_times": {"relaxation_and_ground_state": ["The learned potential PET-OMat, first guess at the structure, which DFT may not use (18 atoms): 10 s on 4 vCPUs (AMD EPYC).", "r²SCAN single point, 2 runs (18 atoms): 37 s (3×3×3 k-mesh, spin-polarised) and 44 s (5×5×5 k-mesh, light settings) on 4 vCPUs (Intel Xeon).", "r²SCAN single point, 30 runs (spin-polarised): from 11 s (18 atoms, 5×5×5 k-mesh, light settings) to 6.2 min (36 atoms, 96 k-points, light settings) on 16 vCPUs, summing to 33 min.", "r²SCAN relaxation, 2 runs (spin-polarised): 1.7 min (18 atoms, 108 k-points, 7 steps) and 2.0 min (36 atoms, 63 k-points, 6 steps) on 16 vCPUs (Intel Xeon).", "r²SCAN single point with band energies (36 atoms, 128 k-points, bands at 121 k-points, spin-polarised): 2.7 min on 16 vCPUs (AMD EPYC).", "r²SCAN single point with density of states (36 atoms, 30 k-points, 240-point k-mesh for the density of states, spin-polarised): 83 s on 16 vCPUs (Intel Xeon).", "r²SCAN+SOC single point with density of states (36 atoms, 30 k-points, 240-point k-mesh for the density of states): 3.6 min on 16 vCPUs (AMD EPYC).", "Together these used 12 vCPU-hours."]}}